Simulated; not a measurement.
{"formula": "Sr2GeSe4", "space_group": "Ama2", "property": "Raman spectrum", "method": {"name": "harmonic modes at Γ, from force constants by displacements in r²SCAN+rVV10, and Born charges and Raman tensors by perturbation theory in r²SCAN, with Placzek's formula for a powder's areas at 532 nm and 300 K, off resonance", "program": "The DFT code, with our own scripts for the modes, their symmetries and their areas", "known_error": "In our tests on 40 insulators, half of 110 measured Raman lines were met within 1.4%, and nine in ten within 7%; the line of largest area was the one that is measured strongest in 8 of 10 crystals (whose spectra we took from memory), and no efficiency was set against a measured one."}, "notes": ["Strongest means of largest area. Widths aren't calculated, and a narrow line may stand taller.", "Only a few kinds of bond are examined in naming a mode's motion, so it may also stretch others.", "Stability away from Γ wasn't calculated.", "The remaining notes are on the crystal's structure and ground state.", "The gap in r²SCAN+rVV10 is typically 20 to 30% too narrow, by our tests."], "caution": "Some of these results are doubtful; see the notes after them.", "structure": {"cell": {"a": 10.277, "b": 10.537, "c": 7.426}, "sites": [["Sr", "4a", 0, 0, 0], ["Sr", "4b", 0.25, 0.1921, 0.4456], ["Ge", "4b", 0.25, 0.2749, 0.9635], ["Se", "4b", 0.25, 0.0763, 0.8119], ["Se", "4b", 0.25, 0.4312, 0.7342], ["Se", "8c", 0.0605, 0.2828, 0.1435]], "relaxed_in": "r²SCAN+rVV10", "starting_structure": "a measured one from the Crystallography Open Database"}, "values": {"lines_allowed_by_symmetry": 39, "strongest_line_cm-1": 202, "strongest_line_percent_of_area": 44, "strongest_line_efficiency_1e-9_per_cm_per_sr": 2400, "total_efficiency_1e-9_per_cm_per_sr": 5500, "lines": [{"frequency_cm-1": 39, "symmetry": "A2", "area_percent_of_strongest": null, "kinetic_energy_and_motion": "Sr 63%, Se 36%"}, {"frequency_cm-1": 49, "symmetry": "B1", "area_percent_of_strongest": null, "kinetic_energy_and_motion": "Sr 58%, Se 40%"}, {"frequency_cm-1": 50, "symmetry": "A1", "area_percent_of_strongest": 12, "kinetic_energy_and_motion": "Se 72%, Ge 21%; shifts GeSe₄ groups"}, {"frequency_cm-1": 51, "symmetry": "A2", "area_percent_of_strongest": 2, "kinetic_energy_and_motion": "Sr 62%, Se 38%"}, {"frequency_cm-1": 59, "symmetry": "B2", "area_percent_of_strongest": "<1", "kinetic_energy_and_motion": "Se 60%, Sr 21%, Ge 19%; shifts GeSe₄ groups"}, {"frequency_cm-1": 65, "symmetry": "A1", "area_percent_of_strongest": 3, "kinetic_energy_and_motion": "Sr 61%, Se 37%"}, {"frequency_cm-1": 70, "symmetry": "B2", "area_percent_of_strongest": 7, "kinetic_energy_and_motion": "Sr 47%, Se 46%"}, {"frequency_cm-1": 78, "symmetry": "B1", "area_percent_of_strongest": "<1", "kinetic_energy_and_motion": "Sr 52%, Se 48%"}, {"frequency_cm-1": 84, "symmetry": "A1", "area_percent_of_strongest": 1, "kinetic_energy_and_motion": "Sr 61%, Se 36%"}, {"frequency_cm-1": 85, "symmetry": "A2", "area_percent_of_strongest": "<1", "kinetic_energy_and_motion": "Se 61%, Ge 32%; shifts GeSe₄ groups"}, {"frequency_cm-1": 94, "symmetry": "B2", "area_percent_of_strongest": 2, "kinetic_energy_and_motion": "Sr 61%, Se 33%"}, {"frequency_cm-1": 98, "symmetry": "B1", "area_percent_of_strongest": 2, "kinetic_energy_and_motion": "Se 62%, Sr 33%"}, {"frequency_cm-1": 103, "symmetry": "B1", "area_percent_of_strongest": 7, "kinetic_energy_and_motion": "Se 63%, Sr 26%"}, {"frequency_cm-1": 105, "symmetry": "A2", "area_percent_of_strongest": 1, "kinetic_energy_and_motion": "Se 92%"}, {"frequency_cm-1": 110, "symmetry": "A2", "area_percent_of_strongest": "<1", "kinetic_energy_and_motion": "Se 67%, Sr 31%; turns GeSe₄ groups"}, {"frequency_cm-1": 117, "symmetry": "B2", "area_percent_of_strongest": 1, "kinetic_energy_and_motion": "Sr 50%, Se 50%"}, {"frequency_cm-1": 117, "symmetry": "A1", "area_percent_of_strongest": 4, "kinetic_energy_and_motion": "Sr 52%, Se 42%"}, {"frequency_cm-1": 121, "symmetry": "B2", "area_percent_of_strongest": 15, "kinetic_energy_and_motion": "Se 61%, Sr 21%, Ge 18%; bends GeSe₄ groups"}, {"frequency_cm-1": 128, "symmetry": "B1", "area_percent_of_strongest": 3, "kinetic_energy_and_motion": "Se 63%, Sr 32%"}, {"frequency_cm-1": 128, "symmetry": "A1", "area_percent_of_strongest": 6, "kinetic_energy_and_motion": "Se 52%, Sr 32%, Ge 16%"}, {"frequency_cm-1": 131, "symmetry": "B1", "area_percent_of_strongest": 4, "kinetic_energy_and_motion": "Se 78%, Sr 19%; bends GeSe₄ groups"}, {"frequency_cm-1": 132, "symmetry": "B2", "area_percent_of_strongest": 5, "kinetic_energy_and_motion": "Se 69%, Sr 29%; bends GeSe₄ groups"}, {"frequency_cm-1": 134, "symmetry": "A1", "area_percent_of_strongest": 5, "kinetic_energy_and_motion": "Se 77%, Sr 19%; bends GeSe₄ groups"}, {"frequency_cm-1": 138, "symmetry": "B2", "area_percent_of_strongest": 4, "kinetic_energy_and_motion": "Se 50%, Sr 43%"}, {"frequency_cm-1": 139, "symmetry": "A2", "area_percent_of_strongest": "<1", "kinetic_energy_and_motion": "Se 79%, Sr 20%; bends GeSe₄ groups"}, {"frequency_cm-1": 143, "symmetry": "A1", "area_percent_of_strongest": 4, "kinetic_energy_and_motion": "Se 86%; bends GeSe₄ groups"}, {"frequency_cm-1": 152, "symmetry": "A2", "area_percent_of_strongest": "<1", "kinetic_energy_and_motion": "Se 88%; bends GeSe₄ groups"}, {"frequency_cm-1": 153, "symmetry": "B2", "area_percent_of_strongest": "<1", "kinetic_energy_and_motion": "Sr 53%, Se 43%"}, {"frequency_cm-1": 180, "symmetry": "B1", "area_percent_of_strongest": 6, "kinetic_energy_and_motion": "Sr 50%, Se 48%"}, {"frequency_cm-1": 184, "symmetry": "A1", "area_percent_of_strongest": 7, "kinetic_energy_and_motion": "Se 66%, Sr 31%"}, {"frequency_cm-1": 191, "symmetry": "B2", "area_percent_of_strongest": 4, "kinetic_energy_and_motion": "Se 62%, Sr 37%"}, {"frequency_cm-1": 202, "symmetry": "A1", "area_percent_of_strongest": 100, "kinetic_energy_and_motion": "Se 99%; stretches Ge–Se symmetrically"}, {"frequency_cm-1": 206, "symmetry": "B2", "area_percent_of_strongest": 2, "kinetic_energy_and_motion": "Se 94%; stretches Ge–Se symmetrically"}, {"frequency_cm-1": 262, "symmetry": "A1", "area_percent_of_strongest": 2, "kinetic_energy_and_motion": "Ge 62%, Se 38%; stretches Ge–Se antisymmetrically"}, {"frequency_cm-1": 263, "symmetry": "B2", "area_percent_of_strongest": 3, "kinetic_energy_and_motion": "Ge 58%, Se 41%; stretches Ge–Se antisymmetrically"}, {"frequency_cm-1": 273, "symmetry": "B1", "area_percent_of_strongest": 4, "kinetic_energy_and_motion": "Ge 59%, Se 41%; stretches Ge–Se antisymmetrically"}, {"frequency_cm-1": 279, "symmetry": "A1", "area_percent_of_strongest": 3, "kinetic_energy_and_motion": "Ge 61%, Se 39%; stretches Ge–Se antisymmetrically"}, {"frequency_cm-1": 283, "symmetry": "B2", "area_percent_of_strongest": 5, "kinetic_energy_and_motion": "Ge 63%, Se 36%; stretches Ge–Se antisymmetrically"}, {"frequency_cm-1": 286, "symmetry": "A2", "area_percent_of_strongest": "<1", "kinetic_energy_and_motion": "Ge 61%, Se 38%; stretches Ge–Se antisymmetrically"}], "optical_modes_by_where_symmetry_allows_them": {"Raman": "8A2", "Raman and infrared": "11A1 + 8B1 + 12B2"}, "mean_electronic_permittivity": 5.53}, "ground_state": {"method": "r²SCAN+rVV10", "program": "dft", "energy_above_hull_meV_per_atom": 0, "magnetic_order": "none"}, "notes_on_the_results": {"notes": ["Its lines under 50 cm⁻¹ aren't counted among the strongest, in the shares or in the efficiencies. They lie close to the laser's own line, and their areas go nearly as the inverse square of an unsure frequency. As calculated, and in percent of the strongest line above 50 cm⁻¹, those areas are 2 at 39 and 2 at 49 cm⁻¹.", "In the vibration at 202 cm⁻¹, with the largest move of an atom taken as 0.1 Å, the first-order changes of length include +0.09 to +0.10 Å for Ge–Se (2.36 to 2.38 Å long) and −0.06 to +0.02 Å for Sr–Se (2.98 to 3.55 Å long, and changing most at 3.19).", "For the three strongest lines above 50 cm⁻¹, the sites with at least 15% of the kinetic energy are: Se3 (49%), Se2 (26%) and Se1 (24%) in the A1 line at 202 cm⁻¹; Se3 (31%), Se2 (24%) and Ge (18%) in the B2 line at 121 cm⁻¹; Se3 (34%), Se1 (25%) and Ge (21%) in the A1 line at 50 cm⁻¹. An element's sites are numbered in the structure's order.", "With a least direct gap of only 2.12 eV in r²SCAN+rVV10, the Raman strengths are rough, and in our test a gap of 1.2 eV gave ZnO the wrong strongest line. They grow fast as a gap narrows, so any error in the gap shows in them, and a laser of 2.33 eV that is near the real gap, or above it, gives other strengths, by resonance.", "Polar modes are given at their transverse frequencies, with only the Raman area that is scattered within about 15 cm⁻¹ of those. Their longitudinal and oblique waves scatter at other frequencies, up to 293 cm⁻¹, and are left out of the lines, the total and the shares."]}, "run_times": {"this_property": ["r²SCAN+rVV10 finite-difference Γ-point phonons with their ground state (14 atoms, 48 k-points): 3.0 min on 16 vCPUs (AMD EPYC).", "r²SCAN DFPT permittivity and Born charges with their ground state (14 atoms, 48 k-points, further k-points of its own for the field's response): 40 s on 16 vCPUs (AMD EPYC).", "r²SCAN DFPT Raman tensors and χ⁽²⁾ with their ground state (14 atoms, 48 k-points, further k-points of its own for the field's response): 3.6 min on 16 vCPUs (AMD EPYC).", "Together these used 2.0 vCPU-hours."]}}